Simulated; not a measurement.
{"formula": "SrPdSi", "space_group": "P2_1/c", "property": "relaxed structure and formation energy", "method": {"name": "r²SCAN", "program": "dft", "known_error": "On alloys and other crystals with few anions or none in our tests, it missed measured formation enthalpies by 0.05 eV per atom and volumes by 1.5% on average. Its competing phases and elements may have used any of our builds. Put on one zero, their energies agreed within 0.13 meV per atom in nine of ten, but about one magnetic run in fifty ended in another state."}, "notes": ["A learned potential took the relaxation's first steps, and DFT finished it. No distortion of lower symmetry was looked for, except any that an order of spins or orbitals brings, so the crystal may be unstable against one.", "The hull is built from a list of measured and predicted phases of these elements, in the same method. Most of those were relaxed by a learned potential and then loosely by DFT, which in a few left the potential's cell as it was.", "In our tests the cohesive energies of 22 transition metals missed by 0.4 eV per atom on average, and a compound carries its elements' errors in proportion.", "The states at the Fermi level are averaged over about 0.1 eV.", "The formation energy is relative to fcc Sr (ferromagnetic in r²SCAN, unlike the real metal; the moments lower that metal by about 8 meV per Sr atom), fcc Pd (ferromagnetic in r²SCAN, unlike the real metal; the moments lower that metal by about 10 meV per Pd atom) and diamond Si."], "structure": {"cell": {"a": 6.338, "b": 6.335, "c": 7.809, "beta": 118.25}, "sites": [["Sr", "4e", 0.1938, 0.1384, 0.3812], ["Pd", "4e", 0.3898, 0.6036, 0.3162], ["Si", "4e", 0.2773, 0.6409, 0.5683]], "relaxed_in": "r²SCAN", "before_relaxation": {"source": "a calculated one from the Alexandria database", "space_group": "P2_1/c", "cell": {"a": 6.341, "b": 6.282, "c": 7.862, "beta": 117.52}, "sites": [["Sr", "4e", 0.1938, 0.1376, 0.3803], ["Pd", "4e", 0.3907, 0.6042, 0.3142], ["Si", "4e", 0.2679, 0.6379, 0.5633]]}}, "values": {"formation_energy_eV_per_atom": -0.775, "energy_above_hull_meV_per_atom": 32, "cohesive_energy_eV_per_atom": 4.3, "band_gap_eV": 0.0, "states_at_fermi_level_per_eV_per_atom": 0.26, "unenhanced_sommerfeld_coefficient_mJ_per_K2_per_mol_of_atoms": 0.62, "density_g_per_cm3": 5.34, "volume_Å3_per_atom": 23.02, "magnetic_order": "none", "dimensions_of_bonding": 3, "is_polar": false, "nearest_neighbours_Å": {"Pd–Si": 2.36, "Sr–Pd": 3.05}, "neighbours": {"Sr": "6 Pd at 3.05 to 3.72 Å, 6 Si at 3.26 to 3.48 Å and 3 Sr (1 at 3.84 and 2 at 3.94 Å) [1 more Si at 4.01 Å]", "Pd": "3 Si (1 at 2.36, 1 at 2.40 and 1 at 2.42 Å), 1 Pd at 2.85 Å and 6 Sr at 3.05 to 3.72 Å", "Si": "3 Pd (1 at 2.36, 1 at 2.40 and 1 at 2.42 Å) and 6 Sr at 3.26 to 3.48 Å [1 more Sr at 4.01 Å]"}, "shortest_distances_of_other_pairs_Å": {"Si–Si": 3.62}, "lowest_mixture_of_other_formulas": [{"formula": "Sr3Pd3Si2", "space_group": "Pnma", "share_of_atoms": 0.485, "formation_energy_eV_per_atom": -0.751, "structure_is_from": "Alexandria"}, {"formula": "Sr3Pd4Si4", "space_group": "Immm", "share_of_atoms": 0.333, "formation_energy_eV_per_atom": -0.771, "structure_is_from": "OQMD"}, {"formula": "Sr2PdSi3", "space_group": "Fmmm", "share_of_atoms": 0.182, "formation_energy_eV_per_atom": -0.701, "structure_is_from": "Alexandria"}], "energy_above_that_mixture_meV_per_atom": -27}, "notes_on_the_results": {"notes": ["The crystal lies 32 meV per atom above another structure of this formula, one from the Materials Project in space group P2_13. That structure has a formation energy of −0.807 eV per atom and 23.2 Å³ per atom, and is listed with 12 atoms in its primitive cell. On its own mesh of k-points, that structure's gap is zero in r²SCAN. The Materials Project or the COD lists a sample in that space group.", "The relaxed crystal is itself among the listed phases, one built by analogy with a form of CaPdSi.", "No lower state came from starting with parallel spins.", "It has no gap, as the valence and conduction bands overlap, by at least 0.69 eV."]}, "run_times": {"relaxation_and_ground_state": ["The learned potential PET-MAD, first guess at the structure, which DFT may not use (12 atoms): 16 s on 4 vCPUs (AMD EPYC).", "r²SCAN single point, 2 runs (12 atoms): 11 s (36 k-points, spin-polarised) and 16 s (120 k-points, light settings) on 4 vCPUs (AMD EPYC).", "r²SCAN single point, 3 runs (12 atoms): from 6 s (120 k-points, spin-polarised, light settings) to 17 s (336 k-points) on 16 vCPUs (AMD EPYC), summing to 32 s.", "r²SCAN relaxation (12 atoms, 150 k-points, 6 steps): 16 s on 16 vCPUs (AMD EPYC).", "r²SCAN single point with band energies, 3 runs (12 atoms, 160 k-points): from 9 s (bands at 25 k-points) to 35 s (bands at 256 k-points) on 16 vCPUs, summing to 53 s.", "Together these used 30 vCPU-minutes."]}}